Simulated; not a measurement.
{"formula": "CdSb", "space_group": "Pbca", "property": "an insulator's gap by self-consistent GW, the same whatever the starting functional", "method": {"name": "QSGW, starting from the crystal as relaxed in r²SCAN+rVV10", "program": "VASP 6.6.1; our DFT code", "as_run": ["QSGW, by VASP on top of our DFT code's G₀W₀, on the structure that r²SCAN+rVV10 relaxed in our DFT code, without spin–orbit coupling or phonons. Starting from HSE06, the levels and orbitals are iterated in both G and the screening."], "by_quantity": ["band gap, least direct gap: QSGW"], "in_general": "Quasiparticle self-consistent GW iterates the levels and orbitals until they reproduce themselves, so it doesn't depend on the starting functional. Its screening lacks the attraction between electrons and holes and is too weak, so its gaps were 0.55 eV wider than measured ones on average over 154 crystals (Großmann and colleagues, 2025). Spin–orbit coupling and phonons, which both narrow gaps, are left out. Our DFT code calculates the first step and VASP the further cycles. Our own scripts extrapolate the first step in plane waves and k-points, add the cycles' change, corrected for their coarse mesh, and interpolate onto denser bands."}, "notes": ["QSGW, by VASP on top of our DFT code's G₀W₀, on the structure that r²SCAN+rVV10 relaxed in our DFT code, without spin–orbit coupling or phonons. Starting from HSE06, the levels and orbitals are iterated in both G and the screening.", "Spin–orbit coupling on Sb can narrow the gap by tenths of an eV or more where its p or d states form a band edge, above all a degenerate one."], "values": {"band_gap_by_QSGW_in_eV": 0.56, "least_direct_gap_by_QSGW_in_eV": 0.82}, "structure": {"cell": {"a": 6.495, "b": 8.283, "c": 8.573}, "sites": [["Cd", "8c", 0.0457, 0.1207, 0.1334], ["Sb", "8c", 0.1398, 0.574, 0.8966]], "relaxed_in": "r²SCAN+rVV10", "starting_structure": "a measured one from the Crystallography Open Database"}, "notes_on_the_results": {"notes": ["Band gap by QSGW: 0.56 eV, indirect, from a point near k = (0.43, 0, 0) to a point near k = (0.28, 0.23, 0.13). At their nearest, the two edges' k-points lie 0.25 Å⁻¹ apart. The least direct gap is 0.82 eV, at a point near k = (0.47, 0, 0). Here k is in the reciprocal axes of the conventional cell.", "Between the two edge states HSE06 gives a gap of 0.53 eV, one step of GW from it gives 0.54 and QSGW gives 0.56."], "on_the_method": {"caveats": ["The numerical error is about ±0.10 eV, its largest part from the first step's extrapolations."], "uncertainty_of_the_calculation": {"band gap": "0.1 eV"}}}, "run_times": {"this_calculation": ["Our DFT code, G₀W₀@HSE06 quasiparticle energies with their ground state, 3 runs (16 atoms): from 18 min (2 k-points, 1,291 bands, 105 eV screening cutoff) to 79 min (2 k-points, 2,384 bands, 165 eV screening cutoff) on 16 vCPUs, summing to 2.0 h.", "Our DFT code, G₀W₀@HSE06 quasiparticle energies with their ground state, 2 runs (16 atoms): 30 min (16 k-points, 1,187 bands, 100 eV screening cutoff) and 64 min (2 k-points, 4,555 bands, 260 eV screening cutoff) on 60 vCPUs (Intel Xeon).", "Our DFT code, G₀W₀@HSE06 quasiparticle energies with their ground state (16 atoms, 2 k-points, 1,187 bands, 100 eV screening cutoff): 41 min on 4 vCPUs (AMD EPYC).", "Our DFT code, r²SCAN+rVV10 single point with band energies (16 atoms, 54 k-points, bands at 2 k-points): 39 s on 4 vCPUs (AMD EPYC)."]}}